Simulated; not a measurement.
{"formula": "CaScB4", "space_group": "P6/mmm", "property": "optical response and colour of a metal", "method": {"name": "r²SCAN", "program": "dft", "known_error": "In our tests on 21 metals, its reflectance near 633 nm missed the measured one by 4 percentage points in the median, but by 19 to 28 in copper, TiN and AuAl₂, and in an earlier test by 38 in VN."}, "notes": ["The spectrum is that of independent particles, without local fields or spin–orbit coupling. The free electrons' damping isn't calculated, but taken as 0.1 eV. The transitions between bands are smeared by 0.1 eV, and their lifetimes, which would smooth peaks and dips, are left out.", "A reflectance is a flat surface's at normal incidence, and the colour is that of its mirror reflection in daylight. They and ε are means over polarisations. The film is free-standing and has that mean ε, and the sunlight is AM1.5G. The sphere is far smaller than the wavelength, and a value for a range is a mean over photon energy. The dip is the lowest clear local minimum from 390 to 750 nm, and its place is only rough.", "The lowest plasmon is taken as the first energy at which ε₁ rises through zero with an ε₂ under 2, or under 5 if that zero is sharp. The strongest peak of energy loss can lie far higher. Over 8 eV ε₁ often grazes zero, so the plasmon can be many eV wide, and another zero could have counted. Its energy hasn't been tested against measurement."], "structure": {"cell": {"a": 3.188, "c": 7.55}, "sites": [["Ca", "1a", 0, 0, 0], ["Sc", "1b", 0, 0, 0.5], ["B", "4h", "1/3", "2/3", 0.2724]], "relaxed_in": "r²SCAN", "starting_structure": "a calculated one from the Open Quantum Materials Database"}, "values": {"unscreened_plasma_energy_of_free_electrons_eV": 3.95, "least_unscreened_plasma_energy_over_polarisations_eV": 1.41, "polarisation_of_plasmon_and_onset": "across c", "lowest_plasmon_eV": 18.16, "interband_onset_eV": null, "reflectance_percent": {"450 nm": 35, "550 nm": 39, "633 nm": 32, "650 nm": 31}, "permittivity_at_633_nm": {"ε1": 4.4, "ε2": 7.4}, "dip_in_reflectance": {"wavelength_nm": 720, "reflectance_percent": 29}, "interband_ε2": {"0.5 eV": 1.7, "0.75 eV": 20, "1 eV": 21, "1.25 eV": 9.8, "1.5 eV": 7.3, "2 eV": 7.0, "3 eV": 8.2, "5 eV": 6.2}, "colour_CIELAB": {"L*": 68, "a*": -10, "b*": 0, "C*": 10}, "sunlight_absorbed_by_an_opaque_piece_percent": 55, "daylight_through_a_10_nm_film_percent": 41, "width_of_hyperbolic_range_eV": 0.44, "absorption_of_a_small_sphere_in_water_um2_per_um3": {"400 to 700 nm": 18, "700 to 1350 nm": 13}, "mean_interband_ε2_from_800_to_2500_nm": 13}, "ground_state": {"method": "r²SCAN", "program": "dft", "energy_above_hull_meV_per_atom": 77, "magnetic_order": "none"}, "notes_on_the_results": {"notes": ["The free electrons' plasma energy is 3.95 eV (4.7 across c and 1.4 along c). The plasmon is given for light polarised across c, where the crystal conducts best. That polarisation's ε₁ first rises through zero at 1.33 eV, but with an ε₂ of 9.4 that is too damped to count as a plasmon. The lowest zero that is sharp, or has little loss, is the plasmon at 18.16 eV. By axis, the lowest plasmons are: none under 8 eV (a zero at 1.33 eV is too damped) across c and 1.63 eV (a zero at 0.23 eV is too damped) along c.", "Up to 8 eV, the mean ε₂ of the transitions between bands has local peaks of 24 at 0.9 eV, 12 at 2.4 eV and 7.9 at 5.2 eV. For light polarised across c, the ε₂ of the transitions between bands is already over 1 at 0.3 eV, the lowest energy that is looked at, so no onset is given. A clear window, in which it stays under 1 just above the plasmon, is looked for only where the plasmon lies under 5 eV.", "At 633 nm, by axis, ε is 3.4 + 10i across c and 6.3 + 2.0i along c. Depending on the polarisation, it reflects 38% across c and 20% along c, a contrast of 18 points.", "Between 0.5 and 5 eV, a small sphere of it in water absorbs with its most prominent peak at 1.53 eV, where its cross-section for each volume is 20 μm² per μm³ and ε is −2.3 + 4.4i for the polarisation that absorbs most. By 5 eV that cross-section has risen further, to 37. The sphere's plasmon needs ε₁ near −3.5 and a small ε₂.", "From 0.3 eV, the lowest energy that is looked at, to 0.74 eV the crystal is hyperbolic: ε₁ is negative for one polarisation and positive for another, and in both larger in size than ε₂. The loss matters least at 0.52 eV, where ε is −66 + 17i across c and 38 + 3.8i along c. Its upper end is set by the positive ε₁, and just beyond it ε is 46 + 50i along c."]}, "run_times": {"this_property": ["r²SCAN single point with independent-particle optics (6 atoms, 1,176 k-points, 51 bands, k·p interpolation between the k-points): 19 s on 4 vCPUs (Intel Xeon)."]}}